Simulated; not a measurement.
{"title": "Dissociative adsorption, on bare Co(0001): AlMe₃ monomer dissociates at its bond to Me", "sort": "dissociative adsorption", "process": "Steps of this sort occur in chemical vapour and atomic layer deposition. These molecules and this surface are one of many combinations that were calculated for comparison, and need not be a working process.", "equation": "AlMe₃ → AlMe₂* + Me*", "notation": "A star marks what is bound to the surface. Me is methyl. AlMe₃ arrives as a monomer. Such compounds can form dimers or chains, and the energies leave out what it takes to part those.", "surface": "bare Co(0001)", "molecules": ["AlMe₃, trimethylaluminium (TMA)"], "series": [{"series": "on several surfaces: AlMe₃ monomer dissociates at its bond to Me", "what_changes": "the surface", "here": "bare Co(0001)"}, {"series": "on bare Co(0001): MMe₃ dissociates at its bond to Me", "what_changes": "the central atom M", "here": "Al (monomer)"}, {"series": "on bare Co(0001): AlL₃ dissociates at its bond to L", "what_changes": "the ligand L", "here": "Me (monomer)"}, {"series": "on bare Co(0001): a precursor of Al dissociates at its bond to Me", "what_changes": "the rest of the precursor", "here": "AlMe₃ monomer"}, {"series": "on bare Co(0001): AlMe₃ monomer loses one Me after another, the first as it arrives from the gas", "what_changes": "the number of ligands already lost", "here": 0}], "method": {"slab": "The slab was cut from the bulk crystal, with 4 atomic layers. The lowest 2 are held at the bulk's places. The cell has r²SCAN+rVV10's own lattice constants. For this record DFT relaxed all but the 32 held atoms of the slab's 64 (Co₆₄), in a periodic cell of 9.85 by 9.85 Å at 120° (0.84 nm²) that is 25 Å high.", "dft": "Plane-wave PAW DFT in our DFT code, with a cutoff of 510 eV (around which the plane waves fade out), a 3×3 mesh of k-points shifted from Γ by 0.5 and 0.5 of a step, Gaussian smearing of 0.2 eV and a dipole correction. Each gas is one molecule in a box, at the same cutoff. Structures were converged on r²SCAN+rVV10's own forces, to 0.03 eV/Å unless a doubt says otherwise, by our optimiser, in which a learned potential only chooses the next point. Each energy is then a single point with a search for lower electronic states, magnetic ones included. That search keeps the metal's magnetic order.", "search": "Paths were searched with the potential PET-OMat (PET-OMat-S 1.0, learned from PBE with spin), with D3(BJ) added. From 4 choices of reacting atoms it relaxed 217 poses with the bonds half made, tried to climb from 37 of them to saddles, and drove the bonds from 20 other starts, and found 10 paths, repeats included. The choices were of these sorts: over one Co atom; with the molecule's Al brought to a Co atom bonded to nine Co, and its C to a Co atom bonded to nine Co. A second learned potential made 91 further searches for saddles and relaxed 200 poses of the adsorbed gas. 2 of the lowest paths were then tried in DFT. The record gives one that runs downhill from the gas if there is one, and otherwise the lowest, preferring those without side reactions. Each saddle has a negative curvature in DFT, and was followed down on both sides. A lower path, or another reaction altogether, may exist. Any barrier between the gas and the path's start wasn't searched for in DFT.", "zero_point_terms": "They are harmonic, from the vibrations of 15 atoms at and around the reacting bonds, with all the others held. Each is for r²SCAN+rVV10's own states, and needn't suit a method whose value is between others."}, "known_errors": ["This sort of step missed our check against measurements. Against 10 barriers from the gas to the dissociation of H₂, CH₄ and NH₃ on elemental metals, derived from experiments, r²SCAN+rVV10 was off by 0.34 eV on average (55% of their mean size), and too low in 9. Of 24 differences over 0.3 eV between those cases, r²SCAN+rVV10 had the right sign in 24, and was off by 0.26 eV (35%) on average. Most of the references are for a rigid face, where ours relaxes. That of H₂ on Ru is on the way in from the gas, where ours is a later saddle. No precursor was checked.", "In 97 random steps of this kind, searched with one potential, a second search with twice the tries found a path more than 0.1 eV lower, or one with no barrier, in 16, where barriers averaged 0.9 eV. Three slower ones hadn't ended, and neither search can find a mechanism that wasn't among its routes.", "On our structures, mostly of non-metals, VASP's single points repeated 133 of r²SCAN+rVV10's barriers to 0.008 eV on average (1% of their mean size), and 159 reaction energies to 0.012 eV (1%). A finer k-mesh moved such values by under 0.01 eV on average (under 1%), and by 0.17 eV at most.", "Energies are electronic ones, extrapolated to no smearing, with no zero-point, thermal or entropy terms and no spin–orbit coupling. They hold for this slab and coverage, and the slab's size wasn't varied for this case."], "doubts": ["Some of these results are doubtful; see the notes after them."], "reacting_bonds": {"site_and_mechanism": "with the molecule's Al brought to a Co atom bonded to nine Co, and its C to a Co atom bonded to nine Co", "bonds_to_break": ["Al65–C70"], "pairs_that_the_search_drew_together": ["Al65–Co52", "C70–Co64"]}, "outcome": "One saddle was found on the path.", "values": [{"quantity": "barrier, with further reactions", "definition": "The energy of the saddle less that of the path's start. It isn't that of the equation as written, since other bonds have changed too (in the path's start, Co49–Al65, Co51–C66, Co52–C66 and Co64–Al65 formed, and Al65–C66 parted).", "eV": {"r²SCAN+rVV10": 0.1, "rev-vdW-DF2": 0.1, "RPBE": 0.18}, "agreement": "The slab's 2 methods with dispersion span 0.00 eV.", "zero_point_term_to_add_eV": {"r²SCAN+rVV10": 0.0}}, {"quantity": "saddle's energy from the gas", "definition": "The energy of the saddle less that of the reactants apart. It's negative where the saddle lies below the gas's level.", "eV": {"r²SCAN+rVV10": -1.45, "rev-vdW-DF2": -1.25, "RPBE": 0.13}, "zero_point_term_to_add_eV": {"r²SCAN+rVV10": 0.0}}, {"quantity": "reverse barrier, with further reactions", "definition": "The energy of the saddle less that of the path's end. It isn't that of the equation as written, since other bonds have changed too (in the path's end, Co49–Al65, Co50–Al65, Co51–C66, Co52–C66, Co54–Al65 and Co56–C66 formed, and Al65–C66 parted).", "eV": {"r²SCAN+rVV10": 0.94, "rev-vdW-DF2": 0.86, "RPBE": 0.77}, "agreement": "The slab's 2 methods with dispersion span 0.08 eV, or 9% of r²SCAN+rVV10's value.", "zero_point_term_to_add_eV": {"r²SCAN+rVV10": 0.02}}, {"quantity": "reaction energy, with further reactions", "definition": "The energy of the path's end less that of the reactants apart. It's negative where the step releases energy. The product is the minimum in which this path ends, and may not be the lowest. It isn't that of the equation as written, since other bonds have changed too (in the path's end, Co49–Al65, Co50–Al65, Co51–C66, Co52–C66, Co54–Al65 and Co56–C66 formed, and Al65–C66 parted).", "eV": {"r²SCAN+rVV10": -2.39, "rev-vdW-DF2": -2.1, "RPBE": -0.64}, "zero_point_term_to_add_eV": {"r²SCAN+rVV10": -0.01}}, {"quantity": "reaction energy to the lowest product found", "definition": "The same equation's energy, to the lowest product of a separate search over sites and conformers, which a learned potential proposed and DFT relaxed. No path to that product was calculated. This case's series take this value. Its route or site, before it relaxed: with the molecule's Al brought to a Co atom bonded to nine Co, and its C to a Co atom bonded to nine Co. In it Al65 is bonded to C74, C66, Co53, Co52 and Co56; C70 is bonded to H73, H72, H71, Co61, Co64 and Co60.", "eV": {"r²SCAN+rVV10": -1.94, "rev-vdW-DF2": -1.66, "RPBE": -0.42}}], "notes": ["In the potential, 8 of the 10 paths that were found reached the product with no saddle.", "No rate is given, since the barrier or the vibrations that were calculated don't support one."], "states": {"about": "All of these are r²SCAN+rVV10's, unless a key names another method. An atom's number is its place in the cell, and a bonded neighbour is any atom within about 1.3 times the sum of the covalent radii, which at a saddle can be a mere contact. Energies count from the surface before the step, with any arriving gas far away. An imaginary wavenumber is from DFT's curvature along a direction that the optimiser's model gave, so its size is a lower limit. Bader's charges are left out where their basins were doubtful, and on a slab with covalent bonds between like atoms, where their signs can mislead. Löwdin's are on another scale, and are too positive by the electrons that their orbitals miss, as their mean shows. Atoms' moments are Hirshfeld's. Where a molecule has no bound empty level, its LUMO is a state of its box. A d band's centre is taken from 10 eV below the Fermi level to 5 eV above. The dipole is the whole cell's, and is positive where its positive end is on top.", "in_order": [{"state": "the surface before the step", "is": "a minimum", "bonded_neighbours_Å": {"Co52": "9 Co at 2.39 to 2.46", "Co64": "9 Co at 2.39 to 2.46"}, "bader_charges_e": {"Co52": -0.02, "Co64": -0.02}, "loewdin_charges_e": {"Co52": 0.24, "Co64": 0.24, "mean of all atoms": 0.24}, "moments_muB": {"cell": 114.57, "Co52": 1.8, "Co64": 1.8}, "work_function_eV": 5.11, "d_band_centres_from_the_fermi_level_eV": {"Co52": -1.72, "Co64": -1.72}, "cell's_moment_by_method_muB": {"r²SCAN+rVV10": 114.6, "rev-vdW-DF2": 106.6, "RPBE": 107.5}, "dipole_e_Å": 0.02}, {"state": "the arriving gas", "is": "a molecule of AlC₃H₉", "lengths_Å": {"Al65–C70": 1.95}, "bonded_neighbours_Å": {"Al65": "C66 1.95, C70 1.95, C74 1.95", "C70": "H71 1.09, H72 1.09, H73 1.10, Al65 1.95"}, "bader_charges_e": {"Al65": 2.35, "C70": -0.75}, "loewdin_charges_e": {"Al65": 1.21, "C70": -0.89, "mean of all atoms": 0.03}, "homo_lumo_gap_eV": {"r²SCAN+rVV10": 5.74}}, {"state": "the path's start", "is": "a minimum", "energy_eV": -1.55, "lengths_Å": {"Al65–C70": 2.01, "Al65–Co52": 2.45, "C70–Co64": 2.52}, "bonded_neighbours_Å": {"Co52": "C66 2.11, 9 Co at 2.41 to 2.54, Al65 2.45", "Co64": "9 Co at 2.47 to 2.54, Al65 2.56", "Al65": "C74 1.95, C70 2.01, C66 2.48, Co52 2.45, Co49 2.53, Co64 2.56", "C70": "H73 1.10, H72 1.10, H71 1.10, Al65 2.01"}, "loewdin_charges_e": {"Co52": 0.34, "Co64": 0.36, "Al65": 0.42, "C70": -0.84, "mean of all atoms": 0.2}, "moments_muB": {"cell": 114.44, "Co52": 1.51, "Co64": 1.76, "Al65": -0.07, "C70": -0.01}, "work_function_eV": 4.42, "dipole_e_Å": 0.34, "other_bonds_since_the_reactants": "Co49–Al65, Co51–C66, Co51–H69, Co52–C66 and Co64–Al65 formed, and Al65–C66 parted"}, {"state": "the saddle", "is": "a saddle", "energy_eV": -1.45, "lengths_Å": {"Al65–C70": 2.15, "Al65–Co52": 2.37, "C70–Co64": 2.23}, "imaginary_wavenumber_per_cm": 50, "bonded_neighbours_Å": {"Co52": "C66 2.14, Al65 2.37, 9 Co at 2.40 to 2.58", "Co64": "C70 2.23, Al65 2.37, 9 Co at 2.43 to 2.58", "Al65": "C74 1.95, C70 2.15, C66 2.32, Co52 2.37, Co64 2.37, Co49 2.57", "C70": "H72 1.09, H71 1.11, H73 1.11, Al65 2.15, Co64 2.23"}, "bader_charges_e": {"Co52": -0.21, "Co64": -0.14, "Al65": 2.16, "C70": -0.62, "sum over the atoms from the gas": 0.27}, "loewdin_charges_e": {"Co52": 0.34, "Co64": 0.35, "Al65": 0.4, "C70": -0.84, "mean of all atoms": 0.2}, "moments_muB": {"cell": 114.42, "Co52": 1.52, "Co64": 1.59, "Al65": -0.07, "C70": 0.01}, "work_function_eV": 4.17, "dipole_e_Å": 0.46, "other_bonds_since_the_reactants": "Co49–Al65, Co51–C66, Co52–C66 and Co64–Al65 formed"}, {"state": "the path's end", "is": "a minimum", "energy_eV": -2.39, "lengths_Å": {"Al65–C70": 5.12, "Al65–Co52": 4.19, "C70–Co64": 2.18}, "bonded_neighbours_Å": {"Co52": "C66 2.16, 9 Co at 2.40 to 2.53", "Co64": "C70 2.18, 9 Co at 2.42 to 2.49", "Al65": "C74 1.95, Co49 2.41, Co54 2.41, Co50 2.42", "C70": "H71 1.11, H72 1.11, H73 1.11, Co59 2.17, Co63 2.17, Co64 2.18"}, "bader_charges_e": {"Co52": 0.13, "Co64": 0.12, "Al65": 1.83, "C70": -0.47, "sum over the atoms from the gas": 0.23}, "loewdin_charges_e": {"Co52": 0.36, "Co64": 0.36, "Al65": 0.0, "C70": -0.92, "mean of all atoms": 0.2}, "moments_muB": {"cell": 114.4, "Co52": 1.77, "Co64": 1.78, "Al65": -0.15, "C70": 0.02}, "work_function_eV": 4.07, "dipole_e_Å": 0.5, "other_bonds_since_the_reactants": "Co49–Al65, Co50–Al65, Co51–C66, Co52–C66, Co54–Al65, Co56–C66, Co59–C70 and Co63–C70 formed, and Al65–C66 parted"}]}, "structures": {"about": "Positions in Å of the reacting groups and the atoms that hold them, with the vacuum along +z. The slab is periodic in its plane, so two bonded atoms may be printed a cell apart. The minima and saddles are r²SCAN+rVV10's.", "the path's start": "Co49 -3.69 9.26 11.96; Co50 -4.93 11.38 11.98; Co51 -1.24 4.98 12.06; Co52 -2.41 7.09 12.09; Co54 -2.47 11.37 11.98; Co56 0.01 7.13 11.97; Co59 -6.18 4.96 11.96; Co63 -3.73 4.96 11.96; Co64 -4.95 7.11 12.15; Al65 -3.52 7.93 14.10; C66 -1.74 6.21 13.89; H67 -2.50 6.02 14.67; H68 -0.96 6.80 14.37; H69 -1.31 5.16 13.89; C70 -5.17 6.91 14.65; H71 -5.96 6.48 14.01; H72 -5.69 7.64 15.28; H73 -4.83 6.08 15.27; C74 -2.72 8.92 15.59; H75 -2.72 8.32 16.51; H76 -1.70 9.22 15.38; H77 -3.30 9.83 15.79", "the saddle": "Co49 -3.70 9.25 11.99; Co50 -4.93 11.37 11.98; Co51 -1.23 4.99 12.06; Co52 -2.40 7.09 12.10; Co54 -2.47 11.37 11.98; Co56 0.02 7.14 11.95; Co59 -6.18 4.98 12.01; Co63 -3.71 4.96 11.94; Co64 -4.99 7.09 12.14; Al65 -3.66 7.68 14.02; C66 -1.89 6.18 13.97; H67 -2.63 5.86 14.73; H68 -1.16 6.80 14.50; H69 -1.35 5.19 13.89; C70 -5.39 6.41 14.23; H71 -5.86 5.43 14.02; H72 -6.18 7.03 14.66; H73 -4.75 6.11 15.08; C74 -3.42 8.56 15.74; H75 -3.40 7.86 16.58; H76 -2.48 9.13 15.75; H77 -4.23 9.27 15.92", "the path's end": "Co49 -3.70 9.22 11.99; Co50 -4.94 11.39 12.00; Co51 -1.23 4.99 12.05; Co52 -2.43 7.13 12.04; Co54 -2.45 11.39 11.99; Co56 0.00 7.10 12.04; Co59 -6.17 4.97 12.05; Co63 -3.72 4.95 12.03; Co64 -4.92 7.12 12.05; Al65 -3.69 10.65 13.93; C66 -1.23 6.40 13.67; H67 -2.10 6.92 14.11; H68 -0.33 6.91 14.08; H69 -1.22 5.38 14.11; C70 -4.93 5.68 13.68; H71 -5.81 5.18 14.12; H72 -4.91 6.71 14.10; H73 -4.05 5.16 14.10; C74 -3.69 10.65 15.88; H75 -3.99 9.68 16.27; H76 -2.69 10.88 16.27; H77 -4.38 11.40 16.26"}, "notes_on_the_results": {"doubts": ["By the path's start, Co49–Al65, Co51–C66, Co52–C66 and Co64–Al65 formed, and Al65–C66 parted too. The equation doesn't show that, and the energies include it.", "By the path's end, Co50–Al65, Co54–Al65 and Co56–C66 formed too. The equation doesn't show that, and the energies include it.", "One of the potential's lowest adsorbed complexes reacted as DFT relaxed it, by this step or another, so there may be a way with no barrier, or a deeper well before the saddle."]}, "run_times": ["search for the step's paths with the learned potential PET-OMat and D3(BJ) (77 atoms): 1,215 s on 16 vCPUs (Intel Xeon).", "first guesses at the step's saddles with the learned potential PET-OMat and D3(BJ) (77 atoms): 142 s on 16 vCPUs (Intel Xeon).", "searches for saddles and their ends with a learned potential, and not DFT, 2 runs (77 atoms): 27 to 130 s each on one shared H100.", "relaxations with a learned potential, and not DFT, 2 runs (77 atoms): 42 to 55 s each on one shared H100.", "checks of the proposed structures with the learned potential PET-OMat and D3(BJ), 2 runs (77 atoms): 22 to 56 s each on 8 vCPUs (AMD EPYC, Intel Xeon).", "r²SCAN+rVV10 relaxation in our DFT code, with the learned potential PET-OMat choosing the steps, 8 runs (64 to 77 atoms): 420 to 2,718 s each on 16 vCPUs (AMD EPYC, Intel Xeon).", "r²SCAN+rVV10 single point in our DFT code, with a search for lower electronic states, 11 runs (64 to 77 atoms): 352 to 1,172 s each on 16 vCPUs (AMD EPYC, AMD EPYC 9755, Intel Xeon, Intel Xeon 6975P-C).", "r²SCAN+rVV10 relaxation of a molecule in our DFT code, with the learned potential PET-MAD choosing the steps (13 atoms): 20 s on 8 vCPUs (AMD EPYC).", "r²SCAN+rVV10 single point of a molecule in our DFT code, with a search for lower electronic states (13 atoms): 33 s on 8 vCPUs (AMD EPYC).", "r²SCAN+rVV10 search for saddles and their ends in our DFT code, with the learned potential PET-OMat choosing the steps (77 atoms): 9,145 s on 16 vCPUs (AMD EPYC).", "search for the lowest product with the learned potential PET-OMat and D3(BJ) (77 atoms): 176 s on 16 vCPUs (Intel Xeon).", "rev-vdW-DF2 single point in our DFT code, with a search for lower electronic states, 2 runs (64 to 77 atoms): 199 to 675 s each on 16 vCPUs (AMD EPYC, Intel Xeon).", "RPBE single point in our DFT code, with a search for lower electronic states, 2 runs (64 to 77 atoms): 207 to 339 s each on 16 vCPUs (AMD EPYC, AMD EPYC 9755).", "rev-vdW-DF2 single point of a molecule in our DFT code, with a search for lower electronic states (13 atoms): 16 s on 8 vCPUs (AMD EPYC).", "RPBE single point of a molecule in our DFT code, with a search for lower electronic states (13 atoms): 9 s on 8 vCPUs (AMD EPYC).", "rev-vdW-DF2 single points on 3 structures in our DFT code, with a search for lower electronic states (77 atoms): 580 s on 16 vCPUs (AMD EPYC).", "RPBE single points on 3 structures in our DFT code, with a search for lower electronic states (77 atoms): 604 s on 16 vCPUs (AMD EPYC).", "r²SCAN+rVV10 force constants by finite differences in our DFT code, 4 runs (64 to 77 atoms): 842 to 5,075 s each on 16 vCPUs (AMD EPYC).", "r²SCAN+rVV10 force constants by finite differences in our DFT code (13 atoms): 259 s on 8 vCPUs (AMD EPYC)."]}